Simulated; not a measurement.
{"formula": "CaMgIr", "space_group": "P-62m", "property": "Mössbauer parameters", "of": {"nucleus": "193Ir"}, "method": {"name": "r²SCAN", "program": "dft", "known_error": "These runs use's own PAW data, which differ from the ground state's."}, "notes": ["Spin–orbit coupling is left out, which can move the gradients at and beside Ir. In our tests it moved some heavy elements' by next to nothing, and Bi's in Bi₂Se₃ by over half."], "caution": "Some of these results are doubtful; see the notes after them.", "structure": {"cell": {"a": 7.087, "c": 4.26}, "sites": [["Ca", "3f", 0.4188, 0, 0], ["Mg", "3g", 0.7557, 0, 0.5], ["Ir", "1a", 0, 0, 0], ["Ir", "2d", "1/3", "2/3", 0.5]], "relaxed_in": "r²SCAN", "starting_structure": "a calculated one from the Alexandria database"}, "values": {"sites": {"Ir1": {"isomer_shift_mm_per_s": 1.51, "quadrupole_splitting_mm_per_s": -1.15, "Vzz_1e21_V_per_m2": -7.44, "asymmetry": 0, "Vzz_axis": "along c"}, "Ir2": {"isomer_shift_mm_per_s": 1.66, "quadrupole_splitting_mm_per_s": 0.91, "Vzz_1e21_V_per_m2": 5.91, "asymmetry": 0, "Vzz_axis": "along c"}}, "mean_isomer_shift_mm_per_s": 1.61}, "ground_state": {"method": "r²SCAN", "program": "dft", "energy_above_hull_meV_per_atom": 70, "magnetic_order": "none"}, "notes_on_the_results": {"notes": ["The parameters are for atoms at rest. Velocities are for the γ ray of 73 keV. The splitting has the sign of eQVzz, for the ground level's tabulated quadrupole moment Q of +751 mb (Stone, IAEA, INDC(NDS)-0833, 2021). A site's number counts its element's sites in the structure's order.", "At Ir1, a coarser mesh of k-points changes the quadrupole splitting by 0.06 mm/s.", "By Löwdin's projections in the DFT code, Ir1's d orbitals hold 8.74 electrons, and dxy + dx²−y² − (dxz + dyz)/2 − dz² is 0.00, with z along the axis of Vzz; Ir2's d orbitals hold 8.61 electrons, and dxy + dx²−y² − (dxz + dyz)/2 − dz² is −0.02, with z along the axis of Vzz. These counts move charge from anions to cations, so they compare only between sites with like neighbours, and to about 0.03 electron. A positive imbalance makes Vzz more positive, but uneven p orbitals, which aren't counted, often outweigh it.", "The isomer shift is against Ir metal, from the density at the nucleus by a straight line that is fitted to the measured shifts of 7 sites. So few sites make the known error itself unsure, and five of them are complex ions, which we calculated in salts of our own choice."]}, "run_times": {"this_property": ["r²SCAN single point with electric field gradients (9 atoms, 2,736 k-points): 2.2 min on 4 vCPUs (Intel Xeon).", "r²SCAN single point with electric field gradients on a coarser k-mesh as a check (9 atoms, 1,215 k-points): 39 s on 4 vCPUs (Intel Xeon).", "r²SCAN single point (9 atoms, 588 k-points): 40 s on 4 vCPUs (Intel Xeon).", "Together these used 14 vCPU-minutes."]}}